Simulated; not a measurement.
{"formula": "CsMgPuS3", "space_group": "Cmcm", "property": "refractive index and optical absorption", "method": {"name": "r²SCAN+rVV10 by independent particles, moved to HSE06's gap, without excitons, local fields, phonons or spin–orbit coupling", "program": "dft", "known_error": "We have no test on magnets, and in our tests on 54 other crystals with direct gaps over 1.2 eV, it missed the refractive index measured below the gap by 3% on average."}, "notes": ["Spin–orbit coupling, which is left out, splits a partly filled f shell, and may change the gap and this spectrum markedly.", "The onsets share the error of HSE06's gap. We have no test on such magnets, and in our tests on four magnetic dioxides of actinides HSE06 missed the measured gap by 0.3 eV on average.", "The remaining notes are on the crystal's structure and ground state.", "A partly filled 5f shell has several states in r²SCAN, and a calculation can end in one that is up to 0.1 eV per atom above the lowest, with another gap and another ranking of the magnetic orders.", "r²SCAN puts the filled 5f levels of plutonium too high and the empty ones too low, so the real gap may be much wider than r²SCAN's.", "With spin–orbit coupling a gap in r²SCAN+rVV10 is usually too narrow, so it needn't be nearer the real one than the gap without.", "r²SCAN+rVV10 can choose the wrong magnetic order, or give one to a crystal that really has none."], "caution": "Some of these results are doubtful; see the notes after them.", "values": {"refractive_index_at_long_wavelengths": 2.0, "electronic_permittivity": 4.0, "refractive_index_at_589_nm": 2.06, "refractive_index_at_589_nm_by_polarisation": {"along a": 2.13, "along b": 1.97, "along c": 2.07}, "birefringence_at_long_wavelengths": 0.136, "birefringence_at_589_nm": 0.16, "abbe_number": 24, "onset_of_direct_absorption_at_1_per_μm_eV": 3.33, "onset_above_band_gap_eV": 0.19, "onset_of_direct_absorption_at_10_per_μm_eV": 4.48, "direct_absorption_at_589_nm_per_μm": 0, "efficiency_of_an_ideal_solar_cell_0.5_μm_thick_by_direct_absorption_percent": 0.9}, "structure": {"cell": {"a": 4.206, "b": 15.122, "c": 10.95}, "sites": [["Cs", "4c", 0, 0.2618, 0.25], ["Mg", "4c", 0, 0.5384, 0.25], ["Pu", "4a", 0, 0, 0], ["S", "4c", 0, 0.951, 0.25], ["S", "8f", 0, 0.3841, 0.5583]], "relaxed_in": "r²SCAN+rVV10", "starting_structure": "a calculated one from the Alexandria database"}, "ground_state": {"method": "r²SCAN+rVV10", "program": "dft", "energy_above_hull_meV_per_atom": 41, "magnetic_order": "antiferromagnetic"}, "notes_on_the_results": {"notes": ["Every transition is moved up by 2.07 eV, which makes the least direct gap 3.16 eV, as in HSE06. The band gap in HSE06 is 3.14 eV, and without phonons nothing is absorbed between the two.", "The transition across r²SCAN+rVV10's least direct gap is forbidden or nearly so: its Kane energy 2|p|²/m is under 0.01 eV. The first transition at that point whose mean Kane energy is 1 eV or more lies 2.22 eV higher.", "Some polarisation reaches 1 per μm at 3.20 eV, but from 3.40 to 3.79 eV none does, and only at 4.39 eV do they all. By axis, it is first reached at 3.20 eV along a, 4.39 eV along b and 3.35 eV along c. In between, the strongest absorption falls back to 0.01 per μm, at 3.72 eV.", "Up to 10 eV, the mean ε₂, smoothed by 0.1 eV, has peaks of 3.0 at 4.9 eV, 4.7 at 6.9 eV and 6.2 at 9.0 eV.", "Sunlight (AM1.5G) offers 1.2 mA/cm² above the band gap of 3.14 eV, of which a film 500 nm thick on a mirror, with no reflection at its front, absorbs 0.4. With only the radiative loss of a perfect absorber with that gap, a film's efficiency would be 0.9%. That is as uncertain as the absorption near the edge.", "The shift exceeds the gap that it corrects, so the strength of the absorption near the edge is uncertain. Where that absorption is strong, the index is uncertain too, even at long wavelengths. In a magnet one shift for all transitions is crude, and those within an ion's own shell, which colour many such crystals, are missing. With Pu, spin–orbit coupling could lower the edge by anything from almost nothing to about 1.2 eV, and no value from this spectrum is corrected for that. If p, d or f levels of Pu form a band edge, spin–orbit coupling mixes them, which can brighten a weak or forbidden transition, though not one that parity forbids, and can shrink the spread between polarisations. r²SCAN+rVV10 misplaces the f levels of Pu, so the transitions from or to them are unreliable.", "A weaker band lies below the main absorption, and the onset at 1 per μm may be either's.", "The remaining notes are on the crystal's structure and ground state.", "The ground state's moments on plutonium are the spins alone, without the orbital moments that spin–orbit coupling brings. The real moments on plutonium, and their order, may be quite different, or they may vanish."]}, "run_times": {"this_property": ["HSE06 single point with band energies, 2 runs (24 atoms, 12 k-points, bands at 8 k-points, spin-polarised): 9.2 to 9.5 min each on 32 vCPUs (Intel Xeon).", "PBEsol+U single point, 2 runs (24 atoms, 4 k-points, spin-polarised): 37 to 89 s each on 4 vCPUs (Intel Xeon).", "PBEsol+U search for the lowest filling of the orbitals (24 atoms, 4 k-points, spin-polarised, light settings): 2.7 min on 4 vCPUs (Intel Xeon).", "r²SCAN+rVV10 single point with independent-particle optics, 2 runs (24 atoms, 96 k-points, spin-polarised): 2.8 min (1 k-point for the optics, 86 empty bands) and 2.5 h (171 empty bands, k·p interpolation between the k-points) on 16 vCPUs (Intel Xeon).", "Together these used 50 vCPU-hours."]}}